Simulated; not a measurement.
{"material": "amorphous Be₀.₇Sr₀.₃O₁ on GaN", "family": "amorphous insulators on GaN and silicon carbide", "design": {"channel": "GaN", "host": "Be", "guest": "Sr", "share": 0.3, "nitrogen": 0}, "what": "one cell of amorphous Be₀.₇Sr₀.₃O₁", "formula": "Be46Sr20O66", "method": "Quenched from the melt with the learned potential PET-MAD, which also gave the vibrations, and relaxed with its cell in r²SCAN (our DFT code). The gap with vibrations is from one snapshot, so its difference from the gap at rest is noisy. A gap is at Γ. It passes over one filled level for every 20 anions, and up to as many empty ones that are spread over fewer than ten atoms. The optical permittivity is from r²SCAN in VASP.", "check_against_measurements": {"summary": "Barriers for holes were compared with 18 photoemission values from three groups, mostly of simple oxides on GaN. A change of insulator within one group's values was 0.63 eV off, against 1.03 eV for predicting no change, but among the metal oxides alone it was hardly better than predicting no change. Barriers for electrons failed the same check (1.6 eV off, no better than no change), and oxynitrides, the interface's own dipole and the other properties are unchecked.", "properties": {"barrier for holes": {"bar": "missed, with an error in a change of 0.63 eV, where 0.5 was allowed and predicting no change gives 1.03", "least_change_taken_as_resolved": "0.65 eV"}}, "failed": {"barrier for electrons": "an error in a change of 1.63 eV, against a bar of 0.50 and 1.60 for predicting no change"}}, "known_limit": "Against 12 measured cases on GaN and SiC, ten of this method's conduction edges were within about 0.8 eV, as often high as low. MgO's was about 3 eV too low, and that of an oxide of Al and Ti 1.5 eV too high. So a change in the barrier for electrons between insulators was no better than predicting none.", "caveats": ["By our own rule, a cell is partly crystallised if its cations' strongest Bragg peak is over half a perfect crystal's. Glassy ones have 0.15 to 0.4 of it, and some lie between.", "The hybrid's gaps of these glasses can miss those of real films by about 2 eV either way. Silica's is 9.9 eV against a measured 8.9 (Afanas'ev and Stesmans, 2000), and MgO's barriers on GaN are 2.3 eV for holes and 0.1 for electrons, against a measured 1.2 and 2.8 (Supardan and colleagues, 2019)."], "quench_ps": 14.7, "partly_crystallised": false, "density_g_cm3": 3.446, "optical_permittivity_zz": 2.857, "gap_ev": {"r2scan": 4.215, "hse06": 5.256, "dielectric_dependent_pbe0": 6.918, "dielectric_dependent_pbe0_with_vibrations": 6.492}, "cations": {"Be": {"anions_around": 3.478, "median_bond_angstrom": 1.591}, "Sr": {"anions_around": 6.9, "median_bond_angstrom": 2.589}}, "largest_force_left_ev_angstrom": 0.044, "structure_from_learned_potential": {"lattice_angstrom": [[11.564, 0.0, 0.0], [0.0, 11.564, 0.0], [0.0, 0.0, 11.564]], "sites_fractional": [["Sr", 0.5265, 0.8005, 0.2097], ["Sr", 0.2863, 0.2698, 0.6237], ["Be", 0.8523, 0.4681, 0.2552], ["Be", 0.2181, 0.3481, 0.1196], ["O", 0.8907, 0.8943, 0.6428], ["O", 0.5119, 0.7712, 0.4164], ["Be", 0.8958, 0.6862, 0.3627], ["O", 0.7106, 0.4359, 0.292], ["O", 0.8754, 0.9088, 0.853], ["O", 0.5113, 0.5067, 0.2416], ["Be", 0.6249, 0.5674, 0.2977], ["Sr", 0.4794, 0.3822, 0.9595], ["Be", 0.0607, 0.2546, 0.0078], ["O", 0.9308, 0.2422, 0.9702], ["Sr", 0.0476, 0.5562, 0.0458], ["O", 0.0861, 0.9597, 0.746], ["Be", 0.5263, 0.6498, 0.4656], ["Be", 0.037, 0.7687, 0.2051], ["O", 0.482, 0.1871, 0.6437], ["O", 0.1123, 0.1221, 0.0529], ["Sr", 0.3427, 0.5644, 0.7157], ["Be", 0.2887, 0.5639, 0.9706], ["Be", 0.4257, 0.7989, 0.7022], ["O", 0.6316, 0.572, 0.4419], ["Sr", 0.7834, 0.3971, 0.9829], ["Be", 0.8072, 0.642, 0.1943], ["Be", 0.2431, 0.3311, 0.391], ["O", 0.0822, 0.8565, 0.3035], ["Sr", 0.7213, 0.0329, 0.6034], ["O", 0.6041, 0.3322, 0.1133], ["Be", 0.607, 0.4213, 0.2069], ["Be", 0.6914, 0.2111, 0.7818], ["O", 0.2292, 0.0306, 0.2711], ["O", 0.8484, 0.6917, 0.7018], ["Be", 0.2, 0.7766, 0.2948], ["O", 0.2374, 0.2008, 0.4157], ["O", 0.5276, 0.1211, 0.0184], ["O", 0.9667, 0.5192, 0.8305], ["O", 0.9314, 0.3667, 0.2849], ["Be", 0.8221, 0.8199, 0.7493], ["O", 0.3896, 0.822, 0.8446], ["O", 0.4747, 0.418, 0.6315], ["O", 0.0668, 0.8107, 0.0751], ["O", 0.2393, 0.0491, 0.5909], ["O", 0.4158, 0.5973, 0.9162], ["Sr", 0.4579, 0.0391, 0.805], ["Be", 0.9581, 0.9363, 0.7499], ["Be", 0.6298, 0.8349, 0.4334], ["O", 0.255, 0.6957, 0.0047], ["O", 0.2494, 0.1049, 0.8077], ["Be", 0.1252, 0.9762, 0.3311], ["Be", 0.5428, 0.1755, 0.5243], ["Be", 0.5229, 0.3058, 0.6928], ["O", 0.6533, 0.2422, 0.508], ["Be", 0.2436, 0.224, 0.8567], ["Be", 0.7248, 0.9488, 0.8538], ["Be", 0.2369, 0.1261, 0.1003], ["O", 0.6796, 0.6655, 0.2172], ["O", 0.855, 0.5336, 0.1315], ["Sr", 0.4528, 0.2435, 0.294], ["O", 0.158, 0.4003, 0.3224], ["Sr", 0.9826, 0.2836, 0.7517], ["O", 0.0855, 0.3512, 0.1095], ["O", 0.7007, 0.8109, 0.5441], ["O", 0.9185, 0.7558, 0.469], ["Be", 0.8374, 0.7761, 0.5756], ["Be", 0.4314, 0.4572, 0.5112], ["O", 0.6571, 0.9273, 0.3409], ["O", 0.7418, 0.5649, 0.8585], ["O", 0.6911, 0.854, 0.762], ["Be", 0.5762, 0.0385, 0.3091], ["Be", 0.8589, 0.5945, 0.7995], ["O", 0.604, 0.3127, 0.7999], ["Be", 0.197, 0.7536, 0.112], ["Be", 0.7483, 0.4928, 0.4228], ["O", 0.457, 0.9964, 0.2178], ["O", 0.6758, 0.081, 0.8235], ["O", 0.1231, 0.4481, 0.6641], ["O", 0.3129, 0.7593, 0.626], ["O", 0.277, 0.2352, 0.1718], ["O", 0.0723, 0.0243, 0.4434], ["Sr", 0.8741, 0.9352, 0.3534], ["Be", 0.3292, 0.7026, 0.5079], ["O", 0.9051, 0.0724, 0.1415], ["Be", 0.6068, 0.814, 0.6563], ["O", 0.7952, 0.4151, 0.5299], ["Be", 0.6514, 0.0719, 0.9698], ["Be", 0.4477, 0.0515, 0.0943], ["O", 0.0626, 0.1998, 0.5698], ["Be", 0.3181, 0.9592, 0.1942], ["Sr", 0.0038, 0.4413, 0.4759], ["Sr", 0.3823, 0.9447, 0.4789], ["Sr", 0.0998, 0.8348, 0.5561], ["Be", 0.7497, 0.2974, 0.5775], ["O", 0.2912, 0.8243, 0.1937], ["O", 0.1416, 0.6694, 0.214], ["Be", 0.1857, 0.0398, 0.7097], ["Be", 0.1967, 0.1642, 0.2894], ["O", 0.0653, 0.186, 0.2656], ["Be", 0.0271, 0.1211, 0.1579], ["Be", 0.0523, 0.327, 0.2452], ["Be", 0.0905, 0.5059, 0.7784], ["O", 0.5119, 0.0915, 0.4271], ["O", 0.8595, 0.562, 0.3637], ["O", 0.8999, 0.7412, 0.2324], ["Sr", 0.6026, 0.7185, 0.8945], ["Be", 0.6266, 0.193, 0.1098], ["Sr", 0.3072, 0.5529, 0.2905], ["O", 0.2517, 0.7427, 0.4122], ["Be", 0.8605, 0.1566, 0.0429], ["O", 0.3194, 0.0269, 0.062], ["O", 0.625, 0.1424, 0.2352], ["O", 0.1396, 0.2926, 0.9021], ["O", 0.7322, 0.1673, 0.027], ["O", 0.2829, 0.4426, 0.045], ["Be", 0.2298, 0.3956, 0.9043], ["O", 0.6729, 0.9305, 0.9802], ["O", 0.3291, 0.3251, 0.8329], ["O", 0.7879, 0.2382, 0.6934], ["Be", 0.3554, 0.7218, 0.9201], ["O", 0.1943, 0.5231, 0.8685], ["O", 0.3582, 0.3811, 0.4341], ["Be", 0.1601, 0.1175, 0.5027], ["Sr", 0.7851, 0.2294, 0.3284], ["Sr", 0.6648, 0.5331, 0.6618], ["O", 0.4065, 0.59, 0.4958], ["O", 0.5332, 0.6975, 0.6942], ["Be", 0.9842, 0.1179, 0.498], ["Sr", 0.8662, 0.8858, 0.0583], ["O", 0.8604, 0.1033, 0.4707], ["O", 0.5008, 0.9058, 0.6475], ["Sr", 0.1728, 0.9348, 0.9399]]}, "structure_after_r2scan": {"lattice_angstrom": [[11.757, 0.184, 0.128], [0.184, 11.325, 0.339], [0.128, 0.339, 11.679]], "sites_fractional": [["Sr", 0.5632, 0.8281, 0.1993], ["Sr", 0.2773, 0.2754, 0.6162], ["Be", 0.8633, 0.4599, 0.2593], ["Be", 0.2128, 0.3513, 0.1434], ["O", 0.8899, 0.8908, 0.6467], ["O", 0.5208, 0.7837, 0.4097], ["Be", 0.9063, 0.6838, 0.3694], ["O", 0.7198, 0.4412, 0.2856], ["O", 0.8659, 0.9011, 0.8528], ["O", 0.5273, 0.5228, 0.2349], ["Be", 0.6383, 0.5748, 0.2926], ["Sr", 0.4785, 0.3636, 0.9497], ["Be", 0.0623, 0.2446, 0.0068], ["O", 0.9339, 0.2305, 0.9733], ["Sr", 0.07, 0.5538, 0.0726], ["O", 0.0798, 0.9596, 0.7474], ["Be", 0.5312, 0.6561, 0.4551], ["Be", 0.0425, 0.7797, 0.2094], ["O", 0.4668, 0.1855, 0.6404], ["O", 0.1183, 0.106, 0.0452], ["Sr", 0.3376, 0.5603, 0.7173], ["Be", 0.2867, 0.5534, 0.9694], ["Be", 0.4265, 0.7986, 0.7028], ["O", 0.6381, 0.5757, 0.4355], ["Sr", 0.807, 0.4048, 0.9943], ["Be", 0.827, 0.6421, 0.2075], ["Be", 0.2482, 0.3503, 0.3693], ["O", 0.0799, 0.8797, 0.2927], ["Sr", 0.717, 0.0296, 0.6129], ["O", 0.6166, 0.3503, 0.1014], ["Be", 0.6202, 0.4351, 0.1958], ["Be", 0.6875, 0.209, 0.7846], ["O", 0.2462, 0.0249, 0.3001], ["O", 0.8421, 0.6863, 0.7024], ["Be", 0.1979, 0.7953, 0.3], ["O", 0.2068, 0.2256, 0.4044], ["O", 0.5277, 0.1379, 0.0225], ["O", 0.9595, 0.5034, 0.8304], ["O", 0.9343, 0.3438, 0.293], ["Be", 0.8173, 0.8156, 0.7513], ["O", 0.3846, 0.8199, 0.8468], ["O", 0.4681, 0.4207, 0.6242], ["O", 0.0729, 0.8097, 0.0745], ["O", 0.2301, 0.0624, 0.5868], ["O", 0.4097, 0.5854, 0.911], ["Sr", 0.4535, 0.0375, 0.8039], ["Be", 0.9538, 0.9313, 0.7521], ["Be", 0.6319, 0.8463, 0.4372], ["O", 0.2611, 0.685, 0.0185], ["O", 0.2418, 0.1043, 0.8002], ["Be", 0.1162, 0.0012, 0.3307], ["Be", 0.5336, 0.1813, 0.5247], ["Be", 0.5138, 0.3019, 0.6828], ["O", 0.6479, 0.2399, 0.528], ["Be", 0.238, 0.2237, 0.8497], ["Be", 0.7165, 0.9409, 0.8615], ["Be", 0.2387, 0.1232, 0.0895], ["O", 0.7001, 0.6745, 0.2139], ["O", 0.8764, 0.5361, 0.1397], ["Sr", 0.4465, 0.2665, 0.276], ["O", 0.2169, 0.4187, 0.2602], ["Sr", 0.978, 0.2748, 0.7623], ["O", 0.0778, 0.3316, 0.1121], ["O", 0.6999, 0.8144, 0.5488], ["O", 0.9189, 0.7525, 0.4733], ["Be", 0.8371, 0.7727, 0.5794], ["Be", 0.4244, 0.4639, 0.5068], ["O", 0.6615, 0.9461, 0.3457], ["O", 0.7363, 0.5523, 0.8569], ["O", 0.6858, 0.85, 0.7685], ["Be", 0.5717, 0.0544, 0.3108], ["Be", 0.8534, 0.5832, 0.7972], ["O", 0.5944, 0.3089, 0.7847], ["Be", 0.2019, 0.7543, 0.12], ["Be", 0.7534, 0.4955, 0.4238], ["O", 0.4587, 0.0085, 0.2224], ["O", 0.6665, 0.0769, 0.8303], ["O", 0.1194, 0.4459, 0.6657], ["O", 0.3184, 0.7637, 0.6269], ["O", 0.2717, 0.2199, 0.1705], ["O", 0.0653, 0.0274, 0.4534], ["Sr", 0.8765, 0.9424, 0.3496], ["Be", 0.33, 0.7126, 0.5085], ["O", 0.9081, 0.0472, 0.1316], ["Be", 0.6053, 0.8124, 0.6604], ["O", 0.7939, 0.4075, 0.5277], ["Be", 0.6475, 0.0719, 0.9739], ["Be", 0.4467, 0.0639, 0.098], ["O", 0.0422, 0.2064, 0.567], ["Be", 0.3248, 0.9607, 0.206], ["Sr", 0.0016, 0.4157, 0.4847], ["Sr", 0.378, 0.9572, 0.4775], ["Sr", 0.0958, 0.835, 0.5604], ["Be", 0.7489, 0.2907, 0.5863], ["O", 0.294, 0.8262, 0.195], ["O", 0.1449, 0.6803, 0.2311], ["Be", 0.1781, 0.0418, 0.7063], ["Be", 0.2049, 0.16, 0.2841], ["O", 0.0652, 0.1419, 0.2549], ["Be", 0.0314, 0.0825, 0.1437], ["Be", 0.0247, 0.2787, 0.2259], ["Be", 0.0854, 0.4989, 0.7818], ["O", 0.5044, 0.1137, 0.4208], ["O", 0.8685, 0.5563, 0.3633], ["O", 0.9114, 0.7444, 0.241], ["Sr", 0.5962, 0.7026, 0.8969], ["Be", 0.632, 0.2043, 0.1058], ["Sr", 0.3313, 0.5873, 0.2824], ["O", 0.2482, 0.7619, 0.4195], ["Be", 0.8597, 0.142, 0.0409], ["O", 0.3276, 0.0271, 0.0615], ["O", 0.6206, 0.1599, 0.2331], ["O", 0.136, 0.2914, 0.9005], ["O", 0.7331, 0.1609, 0.0253], ["O", 0.2746, 0.4268, 0.0351], ["Be", 0.2261, 0.3922, 0.908], ["O", 0.6654, 0.923, 0.9915], ["O", 0.324, 0.3232, 0.8277], ["O", 0.7895, 0.2322, 0.7023], ["Be", 0.3545, 0.7135, 0.9238], ["O", 0.1863, 0.5272, 0.8674], ["O", 0.3522, 0.3895, 0.4344], ["Be", 0.1448, 0.129, 0.5009], ["Sr", 0.7612, 0.2336, 0.3469], ["Sr", 0.658, 0.524, 0.6629], ["O", 0.4114, 0.6009, 0.4871], ["O", 0.5334, 0.6946, 0.7002], ["Be", 0.9722, 0.1147, 0.5059], ["Sr", 0.8669, 0.8633, 0.0539], ["O", 0.8521, 0.1019, 0.4762], ["O", 0.5007, 0.9093, 0.649], ["Sr", 0.185, 0.9289, 0.9363]]}, "run_times": ["r²SCAN and HSE06 on the channel's crystal in our DFT code (4 atoms): 11 s on 16 vCPUs (Intel Xeon).", "melt, quench and vibrations of the glass with PET-MAD, 6 runs (132 atoms): 1,200 to 2,584 s each on 4 vCPUs (AMD EPYC, Intel Xeon).", "r²SCAN relaxation of the glass in our DFT code, 6 runs (132 atoms): 157 to 358 s each on 16 vCPUs (AMD EPYC, Intel Xeon).", "levels of the glass in our DFT code, once with HSE06 and twice with dielectric-dependent PBE0, 6 runs (132 atoms): 187 to 289 s each on 16 vCPUs (AMD EPYC, Intel Xeon).", "melt and quench of the insulator on the channel with PET-MAD, 10 runs (317 atoms): 749 to 1,668 s each on 16 vCPUs (AMD EPYC, Intel Xeon).", "r²SCAN relaxation of the stack in our DFT code, 10 runs (407 atoms): 476 to 1,625 s each on 16 vCPUs (AMD EPYC, Intel Xeon)."]}